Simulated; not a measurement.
{"formula": "NbRh2Pt6", "space_group": "P4_2/mnm", "property": "electric field gradients and quadrupole couplings", "method": {"name": "r²SCAN", "program": "dft", "known_error": "These runs use's own PAW data, which differ from the ground state's."}, "notes": ["The gradients are for atoms at rest. Vzz is the tensor's principal value of largest size. A coupling is the size of eQVzz/h, for the isotope's tabulated quadrupole moment Q (Stone, IAEA, INDC(NDS)-0833, 2021). A site's number counts its element's sites in the structure's order.", "Spin–orbit coupling is left out, which can move the gradients at and beside Pt. In our tests it moved some heavy elements' by next to nothing, and Bi's in Bi₂Se₃ by over half."], "caution": "Some of these results are doubtful; see the notes after them.", "structure": {"cell": {"a": 8.336, "c": 3.904}, "sites": [["Nb", "2a", 0, 0, 0], ["Rh", "4f", 0.339, 0.339, 0], ["Pt", "4g", 0.3372, 0.6628, 0], ["Pt", "8i", -0.0002, 0.6711, 0]], "relaxed_in": "r²SCAN", "starting_structure": "a calculated one from the Alexandria database"}, "values": {"sites": {"Nb": {"Vzz_1e21_V_per_m2": -0.84, "asymmetry": 0.69, "isotope": "93Nb", "quadrupole_coupling_size_MHz": 6.52, "highest_NQR_line_MHz": 1.04}, "Rh": {"Vzz_1e21_V_per_m2": null}, "Pt1": {"Vzz_1e21_V_per_m2": -4.22, "asymmetry": 0.22, "Vzz_axis": "at right angles to c"}, "Pt2": {"Vzz_1e21_V_per_m2": 2.13, "asymmetry": 0.68, "Vzz_axis": "at right angles to c"}}}, "ground_state": {"method": "r²SCAN", "program": "dft", "energy_above_hull_meV_per_atom": 0, "magnetic_order": "none"}, "notes_on_the_results": {"notes": ["In 10²¹ V/m², Vzz comes out as +0.29 (asymmetry 0.14) at Rh. That isn't given as a value, since it changes much with the k-points.", "By Löwdin's projections in the DFT code, Pt1's d orbitals hold 8.90 electrons, and dxy + dx²−y² − (dxz + dyz)/2 − dz² is +0.03, with z along the axis of Vzz; Pt2's d orbitals hold 8.92 electrons, and dxy + dx²−y² − (dxz + dyz)/2 − dz² is −0.01, with z along the axis of Vzz. These counts move charge from anions to cations, so they compare only between sites with like neighbours, and to about 0.03 electron. A positive imbalance makes Vzz more positive, but uneven p orbitals, which aren't counted, often outweigh it.", "The gradient at Pt1 and Pt2 is what is left of large parts that cancel.", "At Nb, a coarser mesh of k-points may change the gradient by up to a quarter, or by 0.04 × 10²¹ V/m² where it is small.", "We haven't compared a gradient at Pt1 and Pt2 with measurement, so the known error doesn't cover it."]}, "run_times": {"this_property": ["r²SCAN single point with electric field gradients (18 atoms, 704 k-points): 2.5 min on 4 vCPUs (Intel Xeon).", "r²SCAN single point with electric field gradients on a coarser k-mesh as a check (18 atoms, 350 k-points): 7.8 min on 4 vCPUs (Intel Xeon).", "r²SCAN single point (18 atoms, 350 k-points): 36 s on 16 vCPUs (Intel Xeon).", "Together these used 51 vCPU-minutes."]}}